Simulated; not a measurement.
{"formula": "NbI5", "space_group": "P-1", "property": "formation and cohesive energy", "units": {"formation energy": "eV per atom", "cohesive energy": "eV per atom"}, "notes": ["The measured volume is a single paper's, mostly at room temperature, and other papers' can differ from it by 1 or 2%.", "These energies are for 0 K, without zero-point motion, and without spin–orbit coupling unless their method names it.", "The starting structure is a measured one from the Crystallography Open Database, with 12 atoms in the primitive cell.", "A method without structure_from relaxed the crystal itself. Its time sums all of its runs on this crystal, with any search of magnetic orders. A method with structure_from starts from that ground state, whose runs its time leaves out, and so does one with relaxed_again_from, which then relaxes the crystal by its own method. Runs on elements and free atoms, which many crystals share, are mostly left out too. Machines differ, so like runs' times can differ severalfold. K-points are counted before symmetry."], "caution": "Some of these results are doubtful; see the notes after them.", "calculated": {"the local density approximation": [{"method": "LDA", "program": "our DFT code", "notes": ["Its PAW files were made for PBE, and in tests two programs' LDA formation energies typically differed by 0.01 eV per atom, and by 0.02 in oxides."], "values": {"formation energy": -0.417}, "volume_above_measured_percent": -8.6, "vCPU_hours": 0.33, "longest_run": "Our DFT code, LDA single point with band energies (12 atoms, 75 k-points, bands at 22 k-points): 23 s on 4 vCPUs (AMD EPYC)"}], "GGAs": [{"method": "BLYP", "program": "our DFT code", "caution": "Some of these results are doubtful; see the notes after them.", "values": {"formation energy": -0.519}, "volume_above_measured_percent": 388.6, "vCPU_hours": 1.3, "longest_run": "Our DFT code, BLYP relaxation (12 atoms, 48 k-points, 26 steps): 2.8 min on 16 vCPUs (Intel Xeon)"}, {"method": "PBE", "program": "VASP 6.6.1", "caution": "Some of these results are doubtful; see the notes after them.", "values": {"formation energy": -0.441}, "volume_above_measured_percent": 22.9}, {"method": "PBE", "program": "our DFT code", "caution": "Some of these results are doubtful; see the notes after them.", "values": {"formation energy": -0.445}, "volume_above_measured_percent": 22.6, "vCPU_hours": 0.45, "longest_run": "Our DFT code, PBE relaxation (12 atoms, 48 k-points, 9 steps): 34 s on 16 vCPUs (AMD EPYC)"}, {"method": "PBEsol", "program": "our DFT code", "values": {"formation energy": -0.419}, "volume_above_measured_percent": -1.9, "vCPU_hours": 0.31, "longest_run": "Our DFT code, PBEsol single point (12 atoms, 24 k-points, spin-polarised): 26 s on 4 vCPUs (AMD EPYC)"}, {"method": "PBEsol", "program": "VASP 6.6.1", "values": {"formation energy": -0.416}, "volume_above_measured_percent": -1.9}, {"method": "revPBE", "program": "our DFT code", "caution": "Some of these results are doubtful; see the notes after them.", "values": {"formation energy": -0.472}, "volume_above_measured_percent": 121.7, "vCPU_hours": 0.73, "longest_run": "Our DFT code, revPBE relaxation (12 atoms, 48 k-points, 23 steps): 98 s on 16 vCPUs (AMD EPYC)"}, {"method": "RPBE", "program": "our DFT code", "caution": "Some of these results are doubtful; see the notes after them.", "values": {"formation energy": -0.474}, "volume_above_measured_percent": 80.9, "vCPU_hours": 0.78, "longest_run": "Our DFT code, RPBE relaxation (12 atoms, 48 k-points, 22 steps): 59 s on 16 vCPUs (AMD EPYC)"}], "GGAs with dispersion forces": [{"method": "BEEF-vdW", "program": "VASP 6.6.1", "values": {"formation energy": -0.441}, "volume_above_measured_percent": 22.9}, {"method": "optB86b-vdW", "program": "VASP 6.6.1", "values": {"formation energy": -0.433}, "volume_above_measured_percent": -0.4}, {"method": "optB88-vdW", "program": "VASP 6.6.1", "values": {"formation energy": -0.458}, "volume_above_measured_percent": 2.2}, {"method": "PBE+D3", "program": "our DFT code", "values": {"formation energy": -0.397}, "volume_above_measured_percent": -2.0, "vCPU_hours": 0.45, "longest_run": "Our DFT code, PBE+D3 relaxation (12 atoms, 48 k-points, 8 steps): 28 s on 16 vCPUs (AMD EPYC)"}, {"method": "rev-vdW-DF2", "program": "VASP 6.6.1", "values": {"formation energy": -0.434}, "volume_above_measured_percent": -0.1}, {"method": "revPBE+D3", "program": "our DFT code", "values": {"formation energy": -0.37}, "volume_above_measured_percent": -4.9, "vCPU_hours": 0.27, "longest_run": "Our DFT code, revPBE+D3 single point (12 atoms, 24 k-points, spin-polarised): 25 s on 4 vCPUs (AMD EPYC)"}, {"method": "rVV10", "program": "VASP 6.6.1", "values": {"formation energy": -0.427}, "volume_above_measured_percent": 2.3}, {"method": "vdW-DF-cx", "program": "VASP 6.6.1", "values": {"formation energy": -0.421}, "volume_above_measured_percent": -2.2}, {"method": "vdW-DF2", "program": "VASP 6.6.1", "values": {"formation energy": -0.489}, "volume_above_measured_percent": 15.4}, {"method": "vdW-DF3-opt2", "program": "VASP 6.6.1", "values": {"formation energy": -0.432}, "volume_above_measured_percent": -1.8}], "meta-GGAs": [{"method": "LAK", "program": "VASP 6.6.1", "values": {"formation energy": -0.498}, "volume_above_measured_percent": 11.5}, {"method": "MS2", "program": "VASP 6.6.1", "values": {"formation energy": -0.412}, "volume_above_measured_percent": 10.6}, {"method": "revTPSS", "program": "VASP 6.6.1", "notes": ["In our tests this functional took one or more elements, which it isn't run on, to energies that seem too low by over 0.1 eV per atom. A compound could do the same."], "values": {"formation energy": -0.431}, "volume_above_measured_percent": 9.7}, {"method": "r²SCAN", "program": "our DFT code", "values": {"formation energy": -0.545, "cohesive energy": 2.66}, "volume_above_measured_percent": 10.3, "vCPU_hours": 0.38, "longest_run": "Our DFT code, r²SCAN single point (12 atoms, 24 k-points, spin-polarised): 30 s on 4 vCPUs (AMD EPYC)"}, {"method": "r²SCAN", "program": "VASP 6.6.1", "values": {"formation energy": -0.547, "cohesive energy": 2.65}, "volume_above_measured_percent": 10.3}, {"method": "r²SCAN", "program": "ABINIT 10.8.3", "values": {"formation energy": -0.545}, "volume_above_measured_percent": 10.1}, {"method": "r²SCAN+D3", "program": "our DFT code", "values": {"formation energy": -0.517}, "volume_above_measured_percent": 3.0, "vCPU_hours": 0.53, "longest_run": "Our DFT code, r²SCAN+D3 relaxation (12 atoms, 24 k-points, 7 steps): 28 s on 16 vCPUs (AMD EPYC)"}, {"method": "r²SCAN+D4", "program": "our DFT code", "values": {"formation energy": -0.539}, "volume_above_measured_percent": 5.0, "vCPU_hours": 0.43, "longest_run": "Our DFT code, r²SCAN+D4 single point (12 atoms, 24 k-points, spin-polarised): 22 s on 4 vCPUs (AMD EPYC)"}, {"method": "r²SCAN+rVV10", "program": "our DFT code", "values": {"formation energy": -0.526, "cohesive energy": 2.87}, "volume_above_measured_percent": 1.5, "vCPU_hours": 0.58, "longest_run": "Our DFT code, r²SCAN+rVV10 single point (12 atoms, 96 k-points): 34 s on 16 vCPUs (Intel Xeon)"}, {"method": "r²SCAN-L", "program": "VASP 6.6.1", "notes": ["In our tests this functional took one or more elements, which it isn't run on, to energies that seem too low by over 0.1 eV per atom. A compound could do the same."], "values": {"formation energy": -0.531}, "volume_above_measured_percent": 10.0}, {"method": "SCAN", "program": "VASP 6.6.1", "values": {"formation energy": -0.478}, "volume_above_measured_percent": 7.8}, {"method": "r²SCAN+rVV10, corrected for spin–orbit coupling", "program": "our DFT code", "structure_from": "r²SCAN+rVV10", "spin_orbit_shift_from": {"formation energy": "r²SCAN+rVV10+SOC in our DFT code"}, "values": {"formation energy": -0.518}, "vCPU_hours": 0.22, "longest_run": "Our DFT code, r²SCAN+rVV10+SOC single point with band energies (12 atoms, 32 k-points, bands at 15 k-points): 25 s on 16 vCPUs (Intel Xeon)"}, {"method": "r²SCAN, corrected for spin–orbit coupling", "program": "our DFT code", "structure_from": "r²SCAN", "spin_orbit_shift_from": {"formation energy": "r²SCAN+SOC in our DFT code"}, "values": {"formation energy": -0.536}, "vCPU_hours": 0.16, "longest_run": "Our DFT code, r²SCAN+SOC single point with band energies (12 atoms, 18 k-points, with a search for the band edges over many further k-points): 18 s on 16 vCPUs (Intel Xeon)"}], "hybrid functionals": [{"method": "B3LYP", "program": "our DFT code", "caution": "Some of these results are doubtful; see the notes after them.", "values": {"formation energy": -0.573}, "volume_above_measured_percent": 290.1, "vCPU_hours": 4.5, "longest_run": "Our DFT code, B3LYP relaxation (12 atoms, 12 k-points, 21 steps): 8.1 min on 16 vCPUs (AMD EPYC)"}, {"method": "HSE06", "program": "our DFT code", "caution": "Some of these results are doubtful; see the notes after them.", "values": {"formation energy": -0.517}, "volume_above_measured_percent": 20.8, "vCPU_hours": 1.2, "longest_run": "Our DFT code, HSE06 relaxation (12 atoms, 12 k-points, 8 steps): 86 s on 16 vCPUs (AMD EPYC)"}, {"method": "HSE06", "program": "VASP 6.6.1", "caution": "Some of these results are doubtful; see the notes after them.", "values": {"formation energy": -0.518}, "volume_above_measured_percent": 23.2}, {"method": "HSE06+D3", "program": "our DFT code", "values": {"formation energy": -0.44}, "volume_above_measured_percent": -5.2, "vCPU_hours": 5.3, "longest_run": "Our DFT code, HSE06+D3 single point (12 atoms, 18 k-points, spin-polarised): 5.5 min on 16 vCPUs (Intel Xeon)"}, {"method": "HSEsol", "program": "our DFT code", "values": {"formation energy": -0.502}, "volume_above_measured_percent": 1.8, "vCPU_hours": 11, "longest_run": "Our DFT code, HSEsol relaxation (12 atoms, 12 k-points, 8 steps): 28 min on 16 vCPUs (AMD EPYC)"}, {"method": "PBE0", "program": "our DFT code", "caution": "Some of these results are doubtful; see the notes after them.", "values": {"formation energy": -0.526}, "volume_above_measured_percent": 21.2, "vCPU_hours": 1.3, "longest_run": "Our DFT code, PBE0 relaxation (12 atoms, 12 k-points, 10 steps): 2.0 min on 16 vCPUs (AMD EPYC)"}, {"method": "r²SCAN0", "program": "our DFT code", "values": {"formation energy": -0.582}, "volume_above_measured_percent": 10.7, "vCPU_hours": 1.1, "longest_run": "Our DFT code, r²SCAN0 relaxation (12 atoms, 12 k-points, 7 steps): 96 s on 16 vCPUs (AMD EPYC)"}, {"method": "r²SCANh", "program": "our DFT code", "values": {"formation energy": -0.562}, "volume_above_measured_percent": 10.4, "vCPU_hours": 1.4, "longest_run": "Our DFT code, r²SCANh single point with band energies (12 atoms, 36 k-points, bands at 9 k-points): 69 s on 32 vCPUs (Intel Xeon)"}, {"method": "HSE06, corrected for spin–orbit coupling", "program": "our DFT code", "structure_from": "HSE06", "spin_orbit_shift_from": {"formation energy": "r²SCAN+SOC in our DFT code"}, "caution": "Some of these results are doubtful; see the notes after them.", "values": {"formation energy": -0.509}, "vCPU_hours": 2.5, "longest_run": "Our DFT code, HSE06+SOC single point with band energies (12 atoms, 8 k-points, bands at 4 k-points): 4.4 min on 32 vCPUs (Intel Xeon)"}]}, "without_a_value": [{"methods": ["AM05 in VASP", "OFR2 in VASP"], "why": "It gave no result. The electrons did not reach self-consistency."}], "notes_on_the_results": {"notes_on_several_methods": [{"methods": ["BLYP", "revPBE", "RPBE", "B3LYP"], "note": "Its relaxation moved far from the starting structure, so its bonding may differ from the real crystal's."}, {"methods": ["BLYP", "PBE", "revPBE", "RPBE", "B3LYP", "HSE06", "PBE0", "HSE06, corrected for spin–orbit coupling"], "note": "Its layers, chains or molecules are all but unbound in this functional, so its volume probably depends on where the relaxation stopped."}]}}